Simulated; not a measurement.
{"formula": "Ti3SiN4", "space_group": "Pm-3m", "property": "vacancy", "of": {"defect": "N vacancy", "charge": 0}, "method": {"name": "r²SCAN supercell, relaxed in a fixed cell", "program": "dft", "known_error": "In 25 pure metals the vacancy's energy was 0.3 eV from the measured one on average and up to 1.1 eV off; no alloy or metallic compound was checked, and of magnetic compounds only two oxides, whose O vacancies were 0.3 and 0.9 eV too high."}, "notes": ["An element's sites are numbered in the order in which the structure lists them."], "caution": "The crystal's structure or ground state is in some doubt; see the notes after the results.", "structure": {"cell": {"a": 4.228}, "sites": [["Ti", "3c", 0, 0.5, 0.5], ["Si", "1a", 0, 0, 0], ["N", "1b", 0.5, 0.5, 0.5], ["N", "3d", 0.5, 0, 0]], "relaxed_in": "r²SCAN", "starting_structure": "an ordered model of a disordered alloy, made by putting other elements into a structure from the Materials Project or the Crystallography Open Database and relaxing it with the learned potential PET-OMat"}, "values": {"formation_energy_with_its_atom_put_in_its_element_eV": null, "element_as": null, "change_of_net_moment_muB": null}, "ground_state": {"method": "r²SCAN", "program": "dft", "energy_above_hull_meV_per_atom": 467, "magnetic_order": "antiferromagnetic", "kind_of_order_is_decided_in_this_method": false}, "notes_on_the_results": {"notes": ["Its energy isn't settled. Of the 39 atoms over 5.2 Å away, it moves 2 by more than the 0.5 Å that is allowed. The largest such move is N's 0.57 Å, so the supercell may be too small for it, or the crystal unstable. The crystal itself has a lower form, into which the defect lets it relax. With the atom put back, the supercell of 96 atoms relaxes to 109 meV per atom under the crystal, or 10.43 eV in all. There N has moved furthest, by 0.69 Å, and to within 0.1 Å the space group is P-1. In a supercell of 96 atoms that repeats every 10.4 Å, the calculation gave −2.63 eV for the vacancy on N2, against N₂ molecules. The vacancy is set against the supercell relaxed without it, which lies 10.43 eV under the undistorted crystal. The cell's net moment changed by 0.19 μB. A lone vacancy's energy in this crystal may be very different, so nothing here counts as a value. A learned potential (PET-OMat) finds the crystal itself ready to distort, as DFT does, so DFT started from the undistorted crystal. Other minima weren't looked for, and one may be lower.", "The remaining notes are on the crystal's structure and ground state.", "The magnetic order is undecided, since the lowest states are too close to rank with confidence. Only some starts reach its moments, and DFT often gives such a metal moments that the real one lacks, so this one's may not be real."]}, "run_times": {"this_property": ["The learned potential PET-OMat, relaxations of a supercell with a vacancy (95 atoms, 2 defect positions): 33 s on 16 vCPUs (Intel Xeon).", "r²SCAN relaxation in a fixed cell, 5 runs (3×3×3 k-mesh, spin-polarised): from 11 min (95 atoms, 16 steps) to 21 min (96 atoms, 16 steps) on 16 vCPUs (AMD EPYC), summing to 76 min.", "r²SCAN single point, 3 runs: from 27 s (16 atoms, 1,080 k-points, spin-polarised) to 9.1 min (95 atoms, 180 k-points, spin-polarised) on 16 vCPUs (AMD EPYC), summing to 13 min.", "r²SCAN single point (16 atoms, 162 k-points, spin-polarised): 32 s on 4 vCPUs (AMD EPYC).", "Together these used 24 vCPU-hours.", "Its runs, timed or not, include those on the perfect crystal, but not any shared ones behind its element's energy."]}}